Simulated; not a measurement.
{"series": "Ti through openings in monolayer GaSe", "what_changes": "the opening", "about": "These values are gathered from the members' own records, and the series may have further members that aren't given here. A pair of members is compared in the methods that have both. The methods disagree on it if two put it in opposite orders, each by more than any stated margin, and it's otherwise too close to tell if one is within that margin. Signs are counted likewise. A percentage is null where the mean size is within the margin. Agreement between methods doesn't show that they're right.", "quantities": [{"quantity": "the barrier for one neutral atom to pass through, from where it lands on the upper face (0 where it falls into the opening; a low one can hide a deep trap, as it leaves out the energy to get away), in eV", "methods_and_checks": ["Plane-wave PAW DFT in our DFT code, on a neutral, free-standing sheet. r²SCAN+rVV10 (in TaS₂ and NbS₂, rev-vdW-DF2) relaxed the minima and paths, which the learned potential PET-MAD-S 1.6 proposed, and the other functionals are single points at its structures. The barriers are unchecked, as we found no measured one for a metal's passage through a known opening. Against related measurements, mostly on supported sheets or bulk crystals, r²SCAN+rVV10 missed two of our marks. Taking a top under the free atom's energy plus 0.3 eV as passable, it gave 4 of 5 reported outcomes (3 of them inferred with DFT's help), but not the only one that was blocked, Au at bilayer silica. For K on graphene it gave a binding 46% (0.46 eV) stronger, and a height just over 7% lower, than those on graphite, against marks of 25% and 7%. It met our marks on 6 bond lengths in graphene's holes (1.2% off on average; 4 are EXAFS fits of N-doped carbon powders) and on adatoms' sites and magnetism (5 of 6 right, but not Co's site). The search can miss a lower path or minimum. A second one, with other random starts and twice the effort, moved 5 of 58 random cases' barriers by over 0.1 eV: one down by 0.4 eV (53%), and four up by 8 to 14%. Another learned potential led DFT to a barrier over 0.1 eV lower in 2 of 27 (by 4 to 5%), and to such a deeper minimum in 1 of 28 (by 7% of its binding). Cells about twice as large moved 10 barriers by 0.05 eV on average (1.5% of their mean, but 45% of the smallest), and their binding energies by up to 7%, though the cases that depend most on the k-mesh weren't among them. In 4 cases VASP, on the same structures, differed by up to 0.02 eV in the barrier (at most 8%) and up to 0.13 eV in the binding energy (29% of that one)."], "members": [{"member": "no defect", "note": "A trap lies on the path, out of which the atom has to climb about 2.0 eV in r²SCAN+rVV10, more than the barrier from above. The highest hop stays outside the sheet, on one face, so the crossing itself is easier than the barrier. A negative barrier means that those single points put the top's structure under the landing's, so that they show no barrier at that structure.", "r²SCAN+rVV10": 0.02, "HSE06+rVV10": -0.01, "rev-vdW-DF2": -0.02, "RPBE": -0.03}, {"member": "one Se vacancy in the upper face", "note": "A trap lies on the path, out of which the atom has to climb about 2.3 eV in r²SCAN+rVV10, more than the barrier from above. On the way from below the atom meets a trap, out of which it has to climb about 2.1 eV in r²SCAN+rVV10, more than the barrier from that side. In r²SCAN+rVV10 the opening holds the atom 3.4 eV more tightly than the perfect sheet does, so getting away costs more than passing. The finer k-mesh moved r²SCAN+rVV10's barrier from 1.05 to 1.26 eV, so it probably depends on the cell's size too.", "r²SCAN+rVV10": 1.26, "HSE06+rVV10": 1.29, "rev-vdW-DF2": 0.69, "RPBE": 0.72}], "agreement": {"margin": 0.1, "all methods": {"on_each_member's_sign": {"agree": 1, "disagree": 0, "too_close_to_tell": 1}, "on_each_pair's_order": {"agree": 1, "disagree": 0}}, "HSE06+rVV10 against r²SCAN+rVV10": {"on_each_member's_sign": {"agree": 1, "disagree": 0, "too_close_to_tell": 1}, "on_each_pair's_order": {"agree": 1, "disagree": 0}, "mean_difference": 0.0, "mean_absolute_difference_as_percent_of_the_mean_size": 4.7, "mean_absolute_difference_in_changes_between_members_as_percent_of_their_mean_size": 4.8}, "rev-vdW-DF2 against r²SCAN+rVV10": {"on_each_member's_sign": {"agree": 1, "disagree": 0, "too_close_to_tell": 1}, "on_each_pair's_order": {"agree": 1, "disagree": 0}, "mean_difference": -0.305, "mean_absolute_difference_as_percent_of_the_mean_size": 47.7, "mean_absolute_difference_in_changes_between_members_as_percent_of_their_mean_size": 42.7}, "RPBE against r²SCAN+rVV10": {"on_each_member's_sign": {"agree": 1, "disagree": 0, "too_close_to_tell": 1}, "on_each_pair's_order": {"agree": 1, "disagree": 0}, "mean_difference": -0.295, "mean_absolute_difference_as_percent_of_the_mean_size": 46.1, "mean_absolute_difference_in_changes_between_members_as_percent_of_their_mean_size": 39.5}}}, {"quantity": "the atom's binding energy in the deepest minimum that was found at the opening with the sheet's atoms in their places, from the free atom (positive where it binds), in eV", "methods_and_checks": ["Plane-wave PAW DFT in our DFT code, on a neutral, free-standing sheet. r²SCAN+rVV10 (in TaS₂ and NbS₂, rev-vdW-DF2) relaxed the minima and paths, which the learned potential PET-MAD-S 1.6 proposed, and the other functionals are single points at its structures. The barriers are unchecked, as we found no measured one for a metal's passage through a known opening. Against related measurements, mostly on supported sheets or bulk crystals, r²SCAN+rVV10 missed two of our marks. Taking a top under the free atom's energy plus 0.3 eV as passable, it gave 4 of 5 reported outcomes (3 of them inferred with DFT's help), but not the only one that was blocked, Au at bilayer silica. For K on graphene it gave a binding 46% (0.46 eV) stronger, and a height just over 7% lower, than those on graphite, against marks of 25% and 7%. It met our marks on 6 bond lengths in graphene's holes (1.2% off on average; 4 are EXAFS fits of N-doped carbon powders) and on adatoms' sites and magnetism (5 of 6 right, but not Co's site). The search can miss a lower path or minimum. A second one, with other random starts and twice the effort, moved 5 of 58 random cases' barriers by over 0.1 eV: one down by 0.4 eV (53%), and four up by 8 to 14%. Another learned potential led DFT to a barrier over 0.1 eV lower in 2 of 27 (by 4 to 5%), and to such a deeper minimum in 1 of 28 (by 7% of its binding). Cells about twice as large moved 10 barriers by 0.05 eV on average (1.5% of their mean, but 45% of the smallest), and their binding energies by up to 7%, though the cases that depend most on the k-mesh weren't among them. In 4 cases VASP, on the same structures, differed by up to 0.02 eV in the barrier (at most 8%) and up to 0.13 eV in the binding energy (29% of that one)."], "members": [{"member": "no defect", "note": "In r²SCAN+rVV10 a minimum with an atom of the sheet out of its place lies 0.74 eV deeper.", "r²SCAN+rVV10": 2.47, "HSE06+rVV10": 2.31, "rev-vdW-DF2": 2.99, "RPBE": 2.41}, {"member": "one Se vacancy in the upper face", "note": "In r²SCAN+rVV10 a minimum with an atom of the sheet out of its place lies 0.39 eV deeper. The finer k-mesh moved r²SCAN+rVV10's barrier from 1.05 to 1.26 eV, so it probably depends on the cell's size too.", "r²SCAN+rVV10": 4.58, "HSE06+rVV10": 4.29, "rev-vdW-DF2": 5.03, "RPBE": 4.36}], "agreement": {"margin": 0.1, "all methods": {"on_each_member's_sign": {"agree": 2, "disagree": 0}, "on_each_pair's_order": {"agree": 1, "disagree": 0}}, "HSE06+rVV10 against r²SCAN+rVV10": {"on_each_member's_sign": {"agree": 2, "disagree": 0}, "on_each_pair's_order": {"agree": 1, "disagree": 0}, "mean_difference": -0.225, "mean_absolute_difference_as_percent_of_the_mean_size": 6.4, "mean_absolute_difference_in_changes_between_members_as_percent_of_their_mean_size": 6.2}, "rev-vdW-DF2 against r²SCAN+rVV10": {"on_each_member's_sign": {"agree": 2, "disagree": 0}, "on_each_pair's_order": {"agree": 1, "disagree": 0}, "mean_difference": 0.485, "mean_absolute_difference_as_percent_of_the_mean_size": 13.8, "mean_absolute_difference_in_changes_between_members_as_percent_of_their_mean_size": 3.3}, "RPBE against r²SCAN+rVV10": {"on_each_member's_sign": {"agree": 2, "disagree": 0}, "on_each_pair's_order": {"agree": 1, "disagree": 0}, "mean_difference": -0.14, "mean_absolute_difference_as_percent_of_the_mean_size": 4.0, "mean_absolute_difference_in_changes_between_members_as_percent_of_their_mean_size": 7.6}}}]}